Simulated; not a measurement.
{"formula": "Li2CdGeS4", "space_group": "Pmn2_1", "property": "the gap, split-off energies, and Rashba and valley splittings of an insulator", "method": {"name": "a study of the band edges with spin–orbit coupling, starting from the crystal as relaxed in r²SCAN", "program": "dft", "settings": {"functional": "r2SCAN"}, "run_in": "r²SCAN with spin–orbit coupling", "as_run": ["The DFT code calculated the crystal again in r²SCAN with spin–orbit coupling, self-consistently and with no atom moved."], "in_general": "The DFT code finds the band edges self-consistently with spin–orbit coupling, on the ground state's structure. A Rashba or other linear coefficient is half the slope at which the spins' branches part, from where time reversal joins them. In r²SCAN, split-off energies lie typically 5% under the measurements in Carrier and Wei (arXiv:cond-mat/0403409). One giant Rashba splitting matches Sakano's photoemission (arXiv:1205.3005). The gaps are too narrow. The DFT code gives the levels and spins. Our own scripts take their differences and slopes, and take the crystal field out of a split-off energy by Hopfield's model."}, "notes": ["The DFT code calculated the crystal again in r²SCAN with spin–orbit coupling, self-consistently and with no atom moved."], "values": {"band_gap_with_spin–orbit_coupling_in_r²SCAN_in_eV": 2.82, "split-off_energy_of_the_valence_edge_in_r²SCAN_in_eV": null, "spin_splitting_at_the_valence_edge_in_r²SCAN_in_meV": 0, "linear_coefficient_of_the_valence_edge's_spin_splitting_in_r²SCAN_in_eV_Å": 0.05, "share_of_Rashba's_pattern_in_the_valence_edge's_spins_in_r²SCAN_in_%": 21, "share_of_the_valence_edge's_spins_on_one_axis_in_r²SCAN_in_%": 90, "overall_share_of_the_valence_edge's_spins_on_one_axis_in_r²SCAN_in_%": 89, "split-off_energy_of_the_conduction_edge_in_r²SCAN_in_eV": null, "spin_splitting_at_the_conduction_edge_in_r²SCAN_in_meV": 0, "linear_coefficient_of_the_conduction_edge's_spin_splitting_in_r²SCAN_in_eV_Å": 0.0, "share_of_Rashba's_pattern_in_the_conduction_edge's_spins_in_r²SCAN_in_%": 0, "share_of_the_conduction_edge's_spins_on_one_axis_in_r²SCAN_in_%": null, "overall_share_of_the_conduction_edge's_spins_on_one_axis_in_r²SCAN_in_%": null, "valley_splitting_of_the_valence_edge_in_r²SCAN_in_meV": 0}, "structure": {"cell": {"a": 7.775, "b": 6.856, "c": 6.403}, "sites": [["Li", "4b", 0.2462, 0.1703, 0], ["Cd", "2a", 0, 0.3513, 0.4987], ["Ge", "2a", 0, 0.6738, 1.001], ["S", "2a", 0, 0.365, 0.8981], ["S", "2a", 0, 0.6926, 0.3473], ["S", "4b", 0.2289, 0.8319, 0.8797]], "relaxed_in": "r²SCAN", "starting_structure": "a measured one from the Crystallography Open Database"}, "notes_on_the_results": {"notes": ["Band gap with the coupling: 2.82 eV, direct, at Γ, against 2.83 eV without it.", "Without the coupling, neither edge is a threefold level that lies clear of the other bands, so no split-off energy is given.", "Spins at the valence edge: the band's two branches lie within 1 meV of each other. Near Γ they part by 2αk, with a linear coefficient α of 0.05 eV Å along [1 0 0] and next to nothing across it. The spins keep mostly to one axis, along [0 1 0]. Their component along it makes up 90% of their squared length, with each direction of k weighted by its splitting squared. By the same measure, Rashba's pattern makes up 21%.", "Spins at the conduction edge: the band's two branches lie within 1 meV of each other. Near Γ they have no splitting that is linear in k, or one with a coefficient under 0.05 eV Å."]}, "run_times": {"this_calculation": ["r²SCAN+SOC single point with band energies (16 atoms, 36 k-points, with a search for the band edges over many further k-points): 80 s on 16 vCPUs (Intel Xeon)."]}}